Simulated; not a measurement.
{"formula": "Na6Au2O", "space_group": "Fm-3m", "property": "Mössbauer parameters", "of": {"nucleus": "197Au"}, "method": {"name": "r²SCAN", "program": "dft", "known_error": "In our tests on ten salts, and no alloy, its splittings missed the measured ones by 0.4 mm/s on average, and by as much where they were small."}, "notes": ["The parameters are for atoms at rest. They are calculated with harder PAW data than usual. Velocities are for the γ ray of 77.3 keV.", "The line was fitted to shifts from −1.47 to +2.45 mm/s, so one outside that range may be further off.", "The values leave out spin–orbit coupling."], "structure": {"cell": {"a": 9.295}, "sites": [["Na", "24e", 0.2376, 0, 0], ["Au", "8c", 0.25, 0.25, 0.25], ["O", "4a", 0, 0, 0]], "relaxed_in": "r²SCAN", "starting_structure": "a calculated one from the Alexandria database"}, "values": {"sites": {"Au": {"isomer_shift_mm_per_s": null, "quadrupole_splitting_mm_per_s": 0}}}, "ground_state": {"method": "r²SCAN", "program": "dft", "energy_above_hull_meV_per_atom": 64, "magnetic_order": "none"}, "notes_on_the_results": {"notes": ["At Au the isomer shift comes out as +6.70 mm/s.", "By Löwdin's projections, Au's d orbitals hold 9.93 electrons. These counts move charge from anions to cations, so they compare only between sites with like neighbours, and to about 0.03 electron.", "The isomer shift is against a source in Pt, from the density at the nucleus by a straight line that is fitted to the measured shifts of 12 sites. It misses those by nearly a fifth of their range, so the shift isn't given as a value.", "The remaining notes are on the crystal's structure and ground state.", "Spin–orbit coupling takes the ground state's density of states at the Fermi level from 0.24 to 0.29 per eV per atom."]}, "run_times": {"this_property": ["r²SCAN single point with electric field gradients, 2 runs (9 atoms, 800 eV cutoff): 40 s (1,024 k-points) and 62 s (2,000 k-points) on 4 vCPUs (Intel Xeon).", "r²SCAN single point (9 atoms, 432 k-points): 11 s on 4 vCPUs (Intel Xeon).", "Together these used 7.5 vCPU-minutes."]}}